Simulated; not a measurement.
{"formula": "Y3AlSi2", "space_group": "Pnma", "property": "plasma frequency and Fermi velocity", "method": {"name": "r²SCAN", "program": "The DFT code and BoltzTraP2 26.3.1", "known_error": "In our tests on 28 metals, its plasma frequencies missed the measured ones by 13% in the median and were mostly too high, most of all in the magnets Fe and FeSn, at 1.7 and 2.6 times the measured."}, "notes": ["BoltzTraP2 interpolated the bands from 476 irreducible k-points. The sums over the Fermi surface are at 300 K, without spin–orbit coupling. The plasma frequency is Drude's, unscreened. All electrons are taken to have one mean free path λ, which isn't calculated. Correlations that make electrons heavier are left out.", "These are the figures of the magnetic order that is given, and can change much with that order."], "caution": "The crystal's structure or ground state is in some doubt; see the notes after the results.", "values": {"plasma_frequency_eV": 1.91, "rms_fermi_velocity_1e5_m_per_s": 2.75, "resistivity_times_mean_free_path_1e-16_ohm_m2": 39.2, "lowest_plasma_frequency_eV": 1.36, "highest_plasma_frequency_eV": 2.53, "resistivity_times_mean_free_path_along_best_axis_1e-16_ohm_m2": 22.5, "resistivity_times_mean_free_path_along_worst_axis_1e-16_ohm_m2": 75.4, "spin_polarisation_of_current_percent": 14}, "structure": {"cell": {"a": 11.509, "b": 4.141, "c": 11.607}, "sites": [["Y", "4c", 0.0574, 0.25, 0.1181], ["Y", "4c", 0.1971, 0.25, 0.8006], ["Y", "4c", 0.376, 0.25, 0.062], ["Al", "4c", 0.1348, 0.25, 0.3675], ["Si", "4c", 0.3107, 0.25, 0.4937], ["Si", "4c", 0.4744, 0.25, 0.8167]], "relaxed_in": "r²SCAN", "starting_structure": "a calculated one from the Alexandria database"}, "ground_state": {"method": "r²SCAN", "program": "dft", "energy_above_hull_meV_per_atom": 64, "magnetic_order": "ferromagnetic", "kind_of_order_is_decided_in_this_method": false}, "notes_on_the_results": {"notes": ["The plasma frequency is 2.53 eV along b, 1.66 along c and 1.36 along a, with a root mean square of 1.91.", "The resistivity times λ is 22.5 × 10⁻¹⁶ Ω m² along b, 53.0 along c and 75.4 along a, with a harmonic mean of 39.2.", "The mean plasma frequency is 1.44 eV for the majority spin and 1.26 eV for the minority spin, which add in squares. In these sums the two spins have 0.25 and 0.18 states per eV and atom, with root-mean-square velocities of 2.72 and 2.80 × 10⁵ m/s. With one relaxation time, the current's spin polarisation is 14%, in favour of the majority spin.", "The remaining notes are on the crystal's structure and ground state.", "The magnetic order is undecided, since a rougher run with opposed spins, which are slight within the atomic spheres, ended near or below parallel spins and wasn't followed up. DFT often gives a metal weak moments that the real one lacks, so this one's may not be real."]}, "run_times": {"this_property": ["r²SCAN single point with band energies, 7 runs (24 atoms, 162 k-points, spin-polarised): from 80 s (bands at 320 k-points) to 4.2 min (bands at 476 k-points) on 16 vCPUs, summing to 17 min.", "BoltzTraP2, band interpolation and Boltzmann transport, 4 runs (24 atoms): from 4 s (22 bands, 78 irreducible k-points) to 7 s (23 bands, 476 irreducible k-points) on 4 vCPUs (AMD EPYC), summing to 20 s.", "Together these used 4.6 vCPU-hours."]}}